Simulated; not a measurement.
{"formula": "Ir6Zn5Ga", "space_group": "Immm", "property": "optical response and colour of a metal", "method": {"name": "r²SCAN", "program": "dft", "known_error": "In our tests on 21 metals, its reflectance near 633 nm missed the measured one by 4 percentage points in the median, but by 19 to 28 in copper, TiN and AuAl₂, and in an earlier test by 38 in VN."}, "notes": ["The spectrum is that of independent particles, without local fields or spin–orbit coupling. The free electrons' damping isn't calculated, but taken as 0.1 eV. The transitions between bands are smeared by 0.1 eV, and their lifetimes, which would smooth peaks and dips, are left out.", "A reflectance is a flat surface's at normal incidence, and the colour is that of its mirror reflection in daylight. They and ε are means over polarisations. The film is free-standing and has that mean ε, and the sunlight is AM1.5G. The sphere is far smaller than the wavelength, and a value for a range is a mean over photon energy. The dip is the lowest clear local minimum from 390 to 750 nm, and its place is only rough.", "The lowest plasmon is taken as the first energy at which ε₁ rises through zero with an ε₂ under 2, or under 5 if that zero is sharp. The strongest peak of energy loss can lie far higher. Over 8 eV ε₁ often grazes zero, so the plasmon can be many eV wide, and another zero could have counted. Its energy hasn't been tested against measurement."], "values": {"unscreened_plasma_energy_of_free_electrons_eV": 7.18, "least_unscreened_plasma_energy_over_polarisations_eV": 6.96, "polarisation_of_plasmon_and_onset": "none, as they are those of the mean ε", "lowest_plasmon_eV": 20.13, "interband_onset_eV": null, "reflectance_percent": {"450 nm": 45, "550 nm": 39, "633 nm": 36, "650 nm": 41}, "permittivity_at_633_nm": {"ε1": -0.37, "ε2": 6.2}, "dip_in_reflectance": {"wavelength_nm": 610, "reflectance_percent": 33}, "interband_ε2": {"0.5 eV": 37, "0.75 eV": 18, "1 eV": 9.0, "1.25 eV": 4.6, "1.5 eV": 3.6, "2 eV": 6.1, "3 eV": 12, "5 eV": 5.5}, "plasmonic_quality_−ε1/ε2_at_633_nm": 0.06, "colour_CIELAB": {"L*": 68, "a*": -1, "b*": -8, "C*": 8}, "sunlight_absorbed_by_an_opaque_piece_percent": 34, "daylight_through_a_10_nm_film_percent": 41, "width_of_hyperbolic_range_eV": 0.0, "absorption_of_a_small_sphere_in_water_um2_per_um3": {"400 to 700 nm": 21, "700 to 1350 nm": 5.8}, "mean_interband_ε2_from_800_to_2500_nm": 12}, "structure": {"cell": {"a": 4.249, "b": 6.012, "c": 12.748}, "sites": [["Ir", "4g", 0, 0.2534, 0], ["Ir", "8l", 0, 0.2483, 0.3348], ["Zn", "2b", 0, 0.5, 0.5], ["Zn", "4i", 0, 0, 0.1665], ["Zn", "4j", 0.5, 0, 0.3304], ["Ga", "2c", 0.5, 0.5, 0]], "relaxed_in": "r²SCAN", "starting_structure": "a calculated one from the Alexandria database"}, "ground_state": {"method": "r²SCAN", "program": "dft", "energy_above_hull_meV_per_atom": 37, "magnetic_order": "none"}, "notes_on_the_results": {"notes": ["The free electrons' plasma energy is 7.18 eV (7.4 along a, 7.2 along b and 7.0 along c). The mean ε₁ first rises through zero at 1.97 eV, but with an ε₂ of 6.4 that is too damped to count as a plasmon. The lowest zero that is sharp, or has little loss, is the plasmon at 20.13 eV.", "Up to 8 eV, the mean ε₂ of the transitions between bands has local peaks of 13 at 2.6 eV and 8.6 at 6.7 eV. It is already over 1 at 0.3 eV, the lowest energy that is looked at, so no onset is given. A clear window, in which it stays under 1 just above the plasmon, is looked for only where the plasmon lies under 5 eV.", "Between 0.5 and 5 eV, a small sphere of it in water absorbs with its most prominent peak at 4.96 eV, where its cross-section for each volume is 70 μm² per μm³ and ε is −0.22 + 5.6i. The sphere's plasmon needs ε₁ near −3.5 and a small ε₂."]}, "run_times": {"this_property": ["r²SCAN single point with independent-particle optics (12 atoms, 432 k-points, 171 bands, k·p interpolation between the k-points): 3.4 min on 4 vCPUs (AMD EPYC)."]}}